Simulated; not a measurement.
{"formula": "Cs2RbCeCl6", "space_group": "Fm-3m", "property": "electric field gradients and quadrupole couplings", "method": {"name": "r²SCAN+U (U = 1 eV on Ce)", "program": "dft", "known_error": "In our tests on 74 crystals, none a known magnet or with a U, 83 quadrupole couplings lay typically 10% from the measured ones, but small ones can be far off, and in four salts with nearly degenerate d orbitals Fe's Mössbauer splittings were mostly 1.6 to 3 times too large."}, "notes": ["The gradients are for atoms at rest. Vzz is the tensor's principal value of largest size. A coupling is the size of eQVzz/h, for the isotope's tabulated quadrupole moment Q (Stone, IAEA, INDC(NDS)-0833, 2021).", "Spin–orbit coupling is left out, which can move the gradients at and beside Ce. In our tests it moved some heavy elements' by next to nothing, and Bi's in Bi₂Se₃ by over half.", "The gradients are those of the magnetic state, whose order, uneven filling of the orbitals or slight distortion can give a site a gradient or an asymmetry that the structure's symmetry forbids. Where it makes a site's atoms differ, the largest is given. An NQR line leaves out the hyperfine field of that order, which would split it.", "The remaining notes are on the crystal's structure and ground state.", "In our tests on UO₂, CeO₂ and CeF₃, the gap in r²SCAN+U was about 1 to 3 eV too narrow (against the measured gaps in Chen and Kaltsoyannis, J. Phys. Chem. C 126, 11426, 2022; Lukens et al., Chemical Science, 2023; and Itoh et al., Journal of Luminescence, 2009).", "r²SCAN+U can choose the wrong magnetic order, or give one to a crystal that really has none."], "caution": "The crystal's structure or ground state is in some doubt; see the notes after the results.", "structure": {"cell": {"a": 11.674}, "sites": [["Cs", "8c", 0.25, 0.25, 0.25], ["Rb", "4a", 0, 0, 0], ["Ce", "4b", 0.5, 0.5, 0.5], ["Cl", "24e", 0.265, 0, 0]], "relaxed_in": "r²SCAN+U (U = 1 eV on Ce)", "starting_structure": "a calculated one from the Materials Project"}, "values": {"sites": {"Cs": {"Vzz_1e21_V_per_m2": 0.0}, "Rb": {"Vzz_1e21_V_per_m2": 0.0}, "Ce": {"Vzz_1e21_V_per_m2": 0.0}, "Cl": {"Vzz_1e21_V_per_m2": 0.85, "asymmetry": 0.0, "Vzz_axis": "along ⟨100⟩ (towards a neighbouring Ce)", "isotope": "35Cl", "quadrupole_coupling_size_MHz": 1.69, "highest_NQR_line_MHz": 0.844}}}, "ground_state": {"method": "r²SCAN+U", "program": "dft", "energy_above_hull_meV_per_atom": 45, "magnetic_order": "ferromagnetic", "kind_of_order_is_decided_in_this_method": false}, "notes_on_the_results": {"notes": ["Among the atoms of Cl, Vzz lies along 3 different directions.", "By Löwdin's projections, Cl's p orbital along the axis of Vzz holds 1.82 electrons, and the two across it 1.88 each on average. These counts move charge from anions to cations, so they compare only between sites with like neighbours, and to about 0.03 electron. In our tests an imbalance of under 0.2 electron followed the gradient poorly.", "The remaining notes are on the crystal's structure and ground state.", "The magnetic order is undecided, since the lowest states are too close to rank with confidence. The spins lie 8.3 Å or more apart and hardly couple, so they would be paramagnetic at all but the lowest temperatures.", "The electrons with a U may settle in several states, and this is the lowest that a search found in this cell."]}, "run_times": {"this_property": ["r²SCAN+U single point with electric field gradients (10 atoms, 128 k-points, spin-polarised): 58 s on 4 vCPUs (Intel Xeon).", "r²SCAN+U single point (10 atoms, 128 k-points, spin-polarised): 55 s on 4 vCPUs (Intel Xeon).", "Together these used 7.5 vCPU-minutes."]}}